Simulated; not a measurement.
{"step": "CH3CH2I* → C2H5* + I*", "covered_by": "CO*, 8 in the cell, or 7.8 a nm²", "face": "Ir(111)", "about": "Part of a network of reactions for the thermal atomic layer deposition of Ir on itself. The slab was cut from the crystal at rev-vdW-DF2's lattice (a = 3.859 Å), and is 11.1 Å thick, with its lowest 67% of atoms held. In rev-vdW-DF2's tests of this slab with Cl, CO and an adatom, a finer k-mesh than the energies' moved an energy of adsorption by up to 0.02 eV (1.0%), a wider cell (where the site was the same) by 0.05 eV (2.3%), and more held layers by 0.06 eV (2.9%), where the percentages are of those energies' mean size.", "method": "Plane-wave PAW DFT in our DFT code. rev-vdW-DF2 made the structures and vibrations, from starts that learned potentials proposed, and r²SCAN+rVV10, optB88-vdW and RPBE are single points on those structures. optB88-vdW is close kin to rev-vdW-DF2, so their agreement shows little. RPBE has no dispersion, so it binds large fragments too weakly, to the slab and to each other. A star marks what is adsorbed. Energies are electronic, with no zero-point energy unless they say so. PET-MAD ran with D3 dispersion. The slab is Ir96, with its lowest 64 atoms held, in a cell of 1.03 nm² by 30 Å, with a dipole correction. Its k-mesh is 2×2 shifted for structures and 3×3 shifted for energies, which are extrapolated from a Gaussian smearing of 0.2 eV. Each energy had a search for lower electronic states. rev-vdW-DF2's also tested for a magnet, and the other methods have spin only where it found one. In a bond or a structure the slab's atoms are marked (s) and the layer's (l), and z is from the slab's highest atom under the layer alone. Atoms count as bonded within 1.22 times the sum of their covalent radii plus 0.1 Å, and hollows of different stacking aren't told apart. Wavenumbers are with the slab held still, so by the reduced mass the stretch of a bond to one of its atoms is too low, by up to about half where that atom is much the lighter. The layer is held still too, so the stretch of a heavy atom's bond to one of its light atoms can be several times too low. The layer's copies are spectators, and whatever the equation names is added to them. Every structure has that same count, which stay whole on the slab but are arranged anew, and its energy is taken against the layer alone, as its own search arranged it, which needn't be the lowest way. What is added can squeeze the spectators into the rest of a small cell, which can cost more than on a wide face at this coverage. Only a metal atom that is added, bare or in a complex, may bond to spectators, and not if one of its ligands is their like. Any other bond to one counts as another species, and so as another step. Whether such a layer would form, or last at a process's temperature, isn't tested here. Each reactant and product is at its lowest found, in a cell of its own with the whole layer.", "the_layer_alone_in_rev-vdW-DF2": {"copies_by_their_bonds": {"C to 1 Ir": 8}}, "search": "The learned potential PET-MAD began 18 scans and 40 guesses with the bonds half made, tried tops in 64 further arrangements of the spectators, and refined the lowest. DFT tried 3 of its lowest paths, and a lower one may exist. Moves between sites, of the spectators too, are taken to be faster than the step.", "known_errors": ["Against 15 barriers of small molecules on Ru, Rh, Ir and NiAl, derived from measurements (three are those of functionals that match molecular beams, one of them RPBE), the mean absolute error was 0.41 eV (46% of the mean size) in rev-vdW-DF2, 0.50 (55%) in r²SCAN+rVV10, 0.35 (39%) in optB88-vdW and 0.16 (18%) in RPBE. On average rev-vdW-DF2 put the 7 from the gas 0.56 eV (77%) too low, the 5 splittings on the surface 0.29 eV (31%) too low and the 3 recombinations 0.28 eV (22%) too high. In rev-vdW-DF2, 29 differences between them of over 0.2 eV (0.87 on average) were 58% off, and 86% had the right sign. So rev-vdW-DF2 missed our pass mark (0.2 eV and 25%, with differences under 50% off and 85% right in sign). RPBE met it. Trends between faces are barely tested. No measured case had a halogen, a precursor or a large ligand, or was on Mo or a silicide.", "That check is of clean faces. Among spectators only two values were checked, water's binding among O on Ru and CO's barrier to burning among O on Rh (with 0.44 of a layer, against the measured 0.5), and the mean absolute error was 0.18 eV (20% of the mean size) in rev-vdW-DF2, 0.33 (37%) in r²SCAN+rVV10, 0.18 (21%) in optB88-vdW and 0.27 (30%) in RPBE. These are too few for a pass.", "A lower arrangement may exist. A fragment that is no step's reactant has seldom had such a start.", "Of 161 random states and tops on covered faces, a search twice as long from another seed found one lower by over 0.1 eV for 29 (18%), by 1.12 eV at most, and only a higher one for 25. It found one for 1 of the 2 that had none.", "In 14 random cases with no spin in the narrower cells, VASP's r²SCAN+rVV10 gave the saddles' heights over their two ends within 0.008 eV of this program's on average (1.0% of their mean size), and 0.04 eV at worst."], "outcome": "The top is a saddle that was converged on DFT's forces, with a negative curvature along its mode. DFT relaxations from its two sides gave the structures before and after it. Those could stop at 0.05 eV/Å, so either may be a shelf and no true minimum.", "top_above_the_reactants_eV": {"covered": {"rev-vdW-DF2": 0.81, "r²SCAN+rVV10": 0.75, "optB88-vdW": 0.87, "RPBE": 1.42, "range": "0.67 eV, 70% of their mean size (0.12 eV without RPBE)"}, "clean": {"rev-vdW-DF2": 0.21, "r²SCAN+rVV10": 0.22, "optB88-vdW": 0.23, "RPBE": 0.28}}, "top_above_the_free_molecule_eV": {"covered": {"rev-vdW-DF2": 0.0, "r²SCAN+rVV10": -0.3, "optB88-vdW": 0.04, "RPBE": 2.02, "range": "2.32 eV, 393% of their mean size (0.34 eV without RPBE)", "signs": "differ"}, "clean": {"rev-vdW-DF2": -0.96, "r²SCAN+rVV10": -1.19, "optB88-vdW": -0.9, "RPBE": 0.13}}, "top_above_the_products_eV": {"covered": {"rev-vdW-DF2": 1.52, "r²SCAN+rVV10": 1.69, "optB88-vdW": 1.52, "RPBE": 1.41, "range": "0.28 eV, 18% of their mean size (0.17 eV without RPBE)"}, "clean": {"rev-vdW-DF2": 1.49, "r²SCAN+rVV10": 1.67, "optB88-vdW": 1.49, "RPBE": 1.35}}, "reaction_energy_eV": {"covered": {"rev-vdW-DF2": -0.71, "r²SCAN+rVV10": -0.95, "optB88-vdW": -0.65, "RPBE": 0.01, "range": "0.96 eV, 166% of their mean size (0.30 eV without RPBE)", "signs": "too near zero to tell"}, "clean": {"rev-vdW-DF2": -1.28, "r²SCAN+rVV10": -1.45, "optB88-vdW": -1.26, "RPBE": -1.07}}, "rise_of_the_top_from_the_clean_face_eV": {"rev-vdW-DF2": 0.97, "r²SCAN+rVV10": 0.89, "optB88-vdW": 0.94, "RPBE": 1.89, "range": "1.00 eV, 85% of their mean size (0.08 eV without RPBE)", "signs": "agree"}, "rates": {"about": "By transition-state theory, at kT/h over the highest in free energy of the top and the two sides, with no tunnelling, diffusion or count of equivalent paths. Where two fragments meet, a constant is per site, and is to be multiplied by both coverages. The adsorbate's atoms vibrate harmonically on a rigid slab, with imaginary modes and those under 50 cm⁻¹ raised to that, which understates the entropy of what is loosely bound. They leave out the layer's own vibrations and the entropy of its arrangements.", "°C": [200, 300, 400], "forward": {"rev-vdW-DF2_zero_point_change_to_the_top_eV": -0.17, "rev-vdW-DF2_prefactor_over_the_top_at_300_°C_per_s": "7.7e+11", "log10_rate_constant_per_s": {"rev-vdW-DF2": [5.0, 6.2, 7.1], "r²SCAN+rVV10": [5.7, 6.8, 7.6], "optB88-vdW": [4.3, 5.7, 6.7], "RPBE": [-1.5, 0.9, 2.6], "range": [7.2, 5.9, 5.0], "range_without_RPBE": [1.4, 1.1, 0.9]}}, "backward": {"rev-vdW-DF2_zero_point_change_to_the_top_eV": -0.15, "rev-vdW-DF2_prefactor_over_the_top_at_300_°C_per_s": "6.4e+12", "log10_rate_constant_per_s": {"rev-vdW-DF2": [-1.9, 0.7, 2.6], "r²SCAN+rVV10": [-3.7, -0.8, 1.3], "optB88-vdW": [-1.9, 0.7, 2.5], "RPBE": [-0.7, 1.7, 3.4], "range": [3.0, 2.5, 2.1], "range_without_RPBE": [1.8, 1.5, 1.3]}}, "from_the_gas": {"about": "Of an ideal gas that is trapped at every collision, and then either leaves or takes this step, on 15 sites a nm². It assumes a free way to where the path begins, which may be a ready hole in the layer, so the real chance may be orders of magnitude lower.", "collisions_per_site_and_s_at_10_Pa": [6500.0, 5900.0, 5400.0], "log10_chance_per_collision_if_the_way_in_is_free": {"rev-vdW-DF2": [-3.5, -3.6, -3.6], "r²SCAN+rVV10": [-0.4, -0.9, -1.3], "optB88-vdW": [-3.9, -3.9, -3.9], "RPBE": [-25.0, -21.3, -18.7], "range": [24.6, 20.4, 17.4], "range_without_RPBE": [3.5, 3.0, 2.6]}}}, "in_rev-vdW-DF2": {"apart": {"CH3CH2I*": "I to 2 Ir", "C2H5*": "C to 1 Ir", "I*": "I to 3 Ir"}, "along_the_path": {"before": {"eV_against_the_top_on_the_structures_mesh": -0.37, "parting_C5–I8_Å": 2.27, "bonded": "I to 2 Ir"}, "top": {"eV_against_the_top_on_the_structures_mesh": 0.0, "parting_C5–I8_Å": 2.96, "bonded": "H to 1 Ir; I to 3 Ir"}, "after": {"eV_against_the_top_on_the_structures_mesh": -0.53, "parting_C5–I8_Å": 3.56, "bonded": "H to 1 Ir; I to 3 Ir"}}, "at_the_top": {"bonds_to_the_slab_Å": {"H2–Ir(s)": [1.97], "I8–Ir(s)": [2.69, 2.8, 2.9]}, "own_bonds_Å": {"C1–H2": 1.28, "C1–H3": 1.1, "C1–H4": 1.09, "C1–C5": 1.41, "C5–H6": 1.09, "C5–H7": 1.09}, "bader_charge_e": 0.3, "bader_charges_e": {"C1": -0.05, "H2": 0.05, "H3": 0.05, "H4": 0.07, "C5": -0.06, "H6": 0.07, "H7": 0.08, "I8": 0.09}, "work_function_eV": {"the_layer_alone": 6.23, "with_it": 5.45}, "wavenumbers_cm-1": "164i 54 78 118 122 164 185 300 407 523 633 811 856 935 1134 1191 1274 1401 1405 1491 2980 3063 3077 3166", "to_the_nearest_spectators_Å": ["H7–O(l) 2.39", "H4–O(l) 2.52", "H4–O(l) 2.56"], "structure_Å": "C1 0.00 0.00 2.93; H2 0.20 0.33 1.71; H3 -0.43 -0.99 2.75; H4 1.04 -0.02 3.28; C5 -0.84 0.89 3.63; H6 -0.41 1.69 4.23; H7 -1.90 0.69 3.74; I8 -1.84 3.19 2.06; Ir(s) 0.70 0.22 -0.19; Ir(s) -0.62 2.57 -0.25; Ir(s) -1.96 4.93 -0.25; Ir(s) -3.32 2.57 -0.24; O(l) -4.05 0.03 2.93; O(l) 3.53 0.18 2.94; O(l) 2.25 -2.24 2.95"}}, "notes": ["Past the top further bonds part, to give C2H4* + H* + I*, so the path doesn't end at the equation's products.", "In RPBE the reactant lies above the free molecule at this structure, so barriers and rates from that state mean little there."], "doubts": ["The barrier to getting through the layer from the gas has no estimate here, and may be what limits this step."], "run_times": ["a search for a fragment's layers with the learned potential PET-MAD (136 atoms): 3,047 s on 16 vCPUs (AMD EPYC).", "anneals by molecular dynamics, and relaxations with a learned potential, and not DFT (112 atoms): 83 s on one shared H100.", "relaxations with a learned potential, and not DFT (112 atoms): 2 s on one shared H100.", "rev-vdW-DF2 relaxation of a slab in our DFT code, 5 runs (112 atoms): 79 to 117 s each on 16 vCPUs (AMD EPYC).", "rev-vdW-DF2 single point on a slab in our DFT code, with a search for lower electronic states, 4 runs (112 to 120 atoms): 76 to 1,524 s each on 16 vCPUs (AMD EPYC, Intel Xeon).", "a search for a fragment's poses with the learned potential PET-MAD (104 atoms): 431 s on 16 vCPUs (AMD EPYC).", "a search for a step's saddles with the learned potential PET-MAD, 2 runs (104 to 120 atoms): 2,295 to 2,909 s each on 16 vCPUs (AMD EPYC, Intel Xeon).", "a search for a fragment's poses among spectators with the learned potential PET-MAD (120 atoms): 409 s on 16 vCPUs (AMD EPYC).", "rev-vdW-DF2 search for a saddle and its ends in our DFT code, with the learned potential PET-MAD choosing the steps (120 atoms): 3,296 s on 16 vCPUs (Intel Xeon).", "r²SCAN+rVV10 single point on a slab in our DFT code, with a search for lower electronic states, 2 runs (112 to 120 atoms): 306 to 619 s each on 16 vCPUs (AMD EPYC, Intel Xeon).", "optB88-vdW single point on a slab in our DFT code, with a search for lower electronic states, 2 runs (112 to 120 atoms): 72 to 125 s each on 16 vCPUs (AMD EPYC, Intel Xeon).", "RPBE single point on a slab in our DFT code, with a search for lower electronic states, 2 runs (112 to 120 atoms): 60 to 182 s each on 16 vCPUs (AMD EPYC, Intel Xeon).", "rev-vdW-DF2 force constants of an adsorbate by finite differences in our DFT code, 2 runs (120 atoms): 852 to 1,119 s each on 16 vCPUs (Intel Xeon)."]}